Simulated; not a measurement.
{"formula": "MnGeO3", "space_group": "Pbca", "property": "relaxed structure and ground state", "method": {"name": "revPBE", "program": "dft", "in_general": "The crystal is relaxed with density functional theory in a plane-wave PAW code, using revPBE, a GGA functional, with spin. DFT starts from a learned potential's guess (PET-MAD or PET-OMat) where that lies near the starting structure, and from the starting structure too where the guess goes far. A few collinear magnetic orders are tried wherever a moment survives, and the relaxation keeps the starting symmetry unless such an order lowers it. All this is at 0 K, for perfectly ordered crystals, without zero-point energy, spin–orbit coupling, a Hubbard U or long-range dispersion forces."}, "structure": {"cell": {"a": 5.602, "b": 19.68, "c": 9.588}, "sites": [["Mn", "8c", 0.1162, 0.1234, 0.144], ["Mn", "8c", 0.1227, 0.1244, 0.5007], ["Ge", "8c", 0.0729, 0.7277, 0.6607], ["Ge", "8c", 0.2104, 0.0263, 0.835], ["O", "8c", 0.0601, 0.6821, 0.1634], ["O", "8c", 0.0762, 0.6876, 0.4961], ["O", "8c", 0.0978, 0.5528, 0.6916], ["O", "8c", 0.187, 0.5693, 0.9845], ["O", "8c", 0.1433, 0.1934, 0.7201], ["O", "8c", 0.2104, 0.5646, 0.3383]], "relaxed_in": "revPBE", "starting_structure": "a calculated one from the Materials Project", "before_relaxation": {"space_group": "Pbca", "cell": {"a": 5.474, "b": 19.251, "c": 9.21}, "sites": [["Mn", "8c", 0.1404, 0.1235, 0.1537], ["Mn", "8c", 0.1486, 0.1225, 0.5171], ["Ge", "8c", 0.0368, 0.7293, 0.6567], ["Ge", "8c", 0.1989, 0.0273, 0.8374], ["O", "8c", 0.0247, 0.6803, 0.16], ["O", "8c", 0.0458, 0.6894, 0.4887], ["O", "8c", 0.1146, 0.555, 0.6852], ["O", "8c", 0.1773, 0.5692, 0.9854], ["O", "8c", 0.1793, 0.1936, 0.7212], ["O", "8c", 0.1948, 0.5635, 0.3398]]}}, "values": {"volume_Å3_per_atom": 13.21, "density_g_per_cm3": 4.41, "formation_energy_eV_per_atom": -1.432, "band_gap_eV": 0.59, "least_direct_gap_eV": 0.61, "magnetic_order": "antiferromagnetic", "net_spin_moment_μB_per_formula_unit": 0.0, "largest_atomic_spin_moment_μB": 4.11}, "notes_on_the_results": {"notes": ["Relaxed MnGeO₃: space group Pbca, 80 atoms in the primitive cell, 13.21 Å³ per atom, 4.41 g/cm³", "Neighbours: Mn1 has 6 O at 2.14 to 2.40 Å [MnO₆ octahedron, uneven bonds, angles 78 to 103°]. Mn2 has 6 O (4 at 2.05 to 2.19 and 2 at 2.51 to 2.79 Å). Ge1 and Ge2 have 4 O at 1.76 to 1.82 Å [GeO₄ tetrahedron, angles 96 to 118°]. O1 and O6 have 1 Ge at 1.78 to 1.79 Å and 3 Mn at 2.16 to 2.40 Å. O2 and O4 have 1 Ge at 1.76 Å and 2 Mn at 2.05 to 2.17 Å. O3 and O5 have 2 Ge at 1.80 to 1.82 Å (126 to 130° apart) and 1 Mn at 2.51 to 2.79 Å. The shortest Mn–Ge distance is 3.06 Å, Mn–Mn 3.09 Å and Ge–Ge 3.24 Å.", "Formation energy: −1.432 eV per atom, from α-Mn (space group I-43m, taken as ferrimagnetic, unlike the real metal), Ge (space group Fd-3m) and O₂ molecules.", "Magnetism: antiferromagnetic, with no net moment. Spins are opposed in all of the Mn1–Mn2 pairs at 3.09 Å and in all at 3.16 Å. The moments within atomic spheres, whose radii are about 0.4 of each atom's shortest bond and so grow with it, are Mn1 ±4.11, Mn2 ±3.99 μB.", "This is the lowest state found from 83 collinear starts. On the structure relaxed from parallel spins, rougher runs with fewer k-points give the states these energies in meV per Mn, by the share of pairs that are opposed: this order (all of Mn1–Mn2 at 3.16 Å, none of Mn1–Mn1 at 3.43 Å, all of Mn2–Mn2 at 5.08 Å and none of Mn1–Mn2 at 5.13 Å), −27; all of Mn1–Mn2 at 3.16 Å, none of Mn1–Mn1 at 3.43 Å, all of Mn2–Mn2 at 5.08 Å and all of Mn1–Mn2 at 5.13 Å, −27; all of Mn1–Mn2 at 3.16 Å, none of Mn1–Mn1 at 3.43 Å, half of Mn2–Mn2 at 5.08 Å and half of Mn1–Mn2 at 5.13 Å, −27; parallel, 0. With each relaxed and with the full k-points, this state lies 31 meV per Mn below parallel spins. The list leaves out further states, from −26 up.", "Band gap (revPBE): 0.59 eV, indirect, from the zone-boundary point k = (0, 0, 0.5) to Γ. The least direct gap is 0.61 eV, at Γ. Here k is in the reciprocal axes of the conventional cell."]}, "run_times": {"this_calculation": ["The learned potential PET-OMat, first guess at the structure, which DFT may not use (80 atoms): 13 s on 4 vCPUs (AMD EPYC).", "revPBE single point, 91 runs (spin-polarised): from 13 s (80 atoms, 12 k-points, light settings) to 7.1 min (80 atoms, 40 k-points) on 16 vCPUs, summing to 1.8 h.", "revPBE relaxation, 4 runs (80 atoms, 24 k-points, spin-polarised): from 82 s (6 steps) to 3.9 min (7 steps) on 16 vCPUs, summing to 9.9 min.", "revPBE single point with band energies, 2 runs (80 atoms, 48 k-points, spin-polarised): 2.6 min (bands at 8 k-points) and 3.0 min (bands at 45 k-points) on 16 vCPUs.", "Together these used 32 vCPU-hours."]}}